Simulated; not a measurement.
{"formula": "Y8SiTe3Se3", "space_group": "R-3m", "property": "pair of antisites", "of": {"defect": "Si and Te on each other's sites", "charge": 0}, "method": {"name": "r²SCAN+rVV10 supercell, relaxed in a fixed cell", "program": "dft", "known_error": "It wasn't checked against measurement; in our tests larger cells changed it by up to 0.52 eV, and may change it by more where the two atoms aren't neighbours or leave their sites."}, "notes": ["Two nearby atoms of unlike elements, from among Si, Te and Y, were exchanged in a supercell of 60 atoms that repeats every 11.8 Å, and all atoms were relaxed in the fixed cell.", "An element's sites are numbered in the order in which the structure lists them.", "The values leave out spin–orbit coupling."], "structure": {"cell": {"a": 8.28, "c": 20.872}, "sites": [["Y", "6c", 0, 0, 0.2609], ["Y", "18h", 0.1638, 0.8362, 0.0738], ["Si", "3a", 0, 0, 0], ["Te", "9d", 0.5, 0, 0.5], ["Se", "9e", 0.5, 0, 0]], "relaxed_in": "r²SCAN+rVV10", "starting_structure": "a calculated one from the Alexandria database"}, "values": {"energy_to_exchange_two_nearby_atoms_eV": 0.35}, "ground_state": {"method": "r²SCAN+rVV10", "program": "dft", "energy_above_hull_meV_per_atom": 63, "magnetic_order": "none"}, "notes_on_the_results": {"notes": ["The cheapest pair that stays exchanged is Si–Te (4.22 Å), whose exchange takes 0.35 eV.", "The mean distance to the atoms that were nearest to each site goes from 2.81 to 3.09 Å with Te on Si's site (6 Y) and from 3.07 to 2.85 Å with Si on Te's site (6 Y).", "A learned potential (PET-OMat) gave DFT its first guesses, and found no other low minimum by pushing the atoms around this pair, leaving aside any in which it goes back. Also relaxed: Si–Y2 (6.54 Å), 6.39 eV higher; another Si–Y2 (6.54 Å) from a pushed guess, 6.39 eV higher; another Si–Y2 (6.54 Å) from its first guess, 6.87 eV higher; Te–Y2 (5.12 Å), 7.37 eV higher; Te–Y2 (5.18 Å), 7.57 eV higher; Te–Y2 (5.02 Å), 7.59 eV higher. Part of that comparison is only on the relaxation's coarser k-points. Te–Y2 (3.06 Å) and Si–Y2 (2.81 Å) don't count, since on relaxing one of the two atoms goes back to its own site. Further pairs were relaxed only with that potential, which puts Te–Y1 (3.10 Å), Si–Y1 (5.01 Å) and Si–Y1 (5.45 Å) higher, though it can misrank them."]}, "run_times": {"this_property": ["The learned potential PET-OMat, relaxations of a supercell with an antisite pair, 2 runs (60 atoms): 48 s (6 defect positions) and 1.8 min (5 defect positions) on 16 vCPUs (AMD EPYC).", "r²SCAN+rVV10 relaxation in a fixed cell, 11 runs (60 atoms, 3×3×3 k-mesh): from 73 s (4 steps) to 11 min (16 steps) on 16 vCPUs, summing to 49 min.", "r²SCAN+rVV10 single point, 4 runs: from 22 s (15 atoms, 432 k-points) to 7.2 min (60 atoms, 108 k-points) on 16 vCPUs (Intel Xeon), summing to 16 min.", "r²SCAN+rVV10 single point (15 atoms, 108 k-points): 26 s on 4 vCPUs (Intel Xeon).", "Together these used 18 vCPU-hours.", "Its runs, timed or not, include those on the perfect crystal."]}}